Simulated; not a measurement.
{"material": "IrTe₂ on Si(001)", "family": "metallic compounds on silicon and germanium", "design": {"semiconductor": "Si", "face": "(001)", "contact": "IrTe2"}, "name": "IrTe₂ on Si(001)", "semiconductor": "Si", "semiconductor_face": "(001)", "contact": "IrTe2", "contact_structure": "relaxed from COD 9009106", "contact_space_group": "P-3m1", "spin": "none, so any magnetic order is left out", "terminating_element": null, "segregated_element": null, "method": "Periodic cells of alternating semiconductor and contact, each with two interfaces and its own orientation of the contact, which takes the strain. The learned potential PET-MAD chose each cell's endings and arrangement. Our DFT code then relaxed all but the semiconductor's middle in r²SCAN (PAW, 480 eV). A barrier joins r²SCAN's Fermi level to the bulk's HSE06 band edges through the electrostatic potential in that middle, with spin–orbit coupling in the valence edge. It and the interface energy are means of the cell's two interfaces. The interface energy is against the bulk semiconductor and the strained contact, whose strain energy is the learned potential's, at the chemical potentials given, which are in the middle of any range that is left free, and against the pure element for any added atoms. That with no reservoir has each cell at the potentials that favour it least, of those that the two crystals allow. A relaxation has settled once its forces are under 0.12 eV/Å and the next step promises under 0.03 eV, or once they are under 0.35 eV/Å and two steps have gained under 0.03 eV.", "check_against_measurements": {"summary": "This method failed its comparison with measurements on such contacts. Against published barriers of 12 compound contacts on Si and Ge, half of them sputtered nitrides and most with one reading, it was 0.30 eV off (root mean square). The difference between two contacts was 0.36 eV off, which is worse than the 0.26 eV of predicting none, and had the right sign in only 7 of 18 pairs that differ by 0.2 eV or more. Three of the nitrides, including the worst miss, had an amorphous layer at the interface, which the calculation lacks, but it fails without them too. SiGe and interface energies are unchecked. So these values are this method's, and aren't known to be a real contact's.", "properties": {}}, "notes": ["every interface is clean and at 0 K; the search lets the outer 3 to 4 Å of each crystal mix, which for a reactive metal can take up most or all of the contact, as that may be only 11 Å thick", "the search is short and can miss the lowest arrangement, and the barriers have no image lowering or band bending", "the k-mesh is shifted to leave out the zone's centre, so states at a band's very edge aren't sampled; a negative barrier means that the Fermi level lies in the band, and its size is rough", "VASP supplied the band edges' small steps from the k-mesh to the true extrema, and the spin–orbit shift"], "electron_barrier_eV": 0.59, "hole_barrier_eV": 0.53, "hse06_band_gap_eV": 1.12, "interface_energy_J_per_m2": 0.52, "interface_energy_with_no_reservoir_J_per_m2": 0.6, "values_are": "means over the cells", "cells_without_a_result": 0, "barrier_standard_error_eV": 0.1, "barrier_standard_error_is": "from these cells' scatter", "chemical_potentials_against_the_elements_eV": {"Si": 0.0, "Ir": -0.46, "Te": -0.23}, "cells": [{"contact_face": "(01-11)", "contact_strains_percent": [2.4, -6.7], "area_angstrom2": 74.0, "formula": "Ir15Si80Te30", "electron_barrier_eV": 0.75, "hole_barrier_eV": 0.37, "interface_energy_J_per_m2": 0.46, "k_mesh": [4, 4, 1], "largest_force_eV_per_angstrom": 0.033, "relaxation_settled": true, "thickest_mixed_layer_angstrom": 0.0, "contact_atoms": 45, "contact_atoms_over_3.6_angstrom_from_the_semiconductors": 27, "structure_from_the_learned_potential": {"lattice_angstrom": [[3.846, 7.693, 0.0], [-7.693, 3.846, 0.0], [2.894, 3.144, 37.027]], "species": ["Te", "Te", "Te", "Te", "Te", "Te", "Ir", "Ir", "Te", "Te", "Te", "Ir", "Si", "Si", "Si", "Si", "Si", "Si", "Si", "Si", "Si", "Si", "Si", "Si", "Si", "Si", "Si", "Si", "Si", "Si", "Si", "Si", "Si", "Si", "Si", "Si", "Si", "Si", "Si", "Si", "Si", "Si", "Si", "Si", "Si", "Si", "Si", "Si", "Si", "Si", "Si", "Si", "Si", "Si", "Si", "Si", "Si", "Si", "Si", "Si", "Si", "Si", "Si", "Si", "Si", "Si", "Si", "Si", "Si", "Si", "Si", "Si", "Si", "Si", "Si", "Si", "Si", "Si", "Si", "Si", "Si", "Si", "Si", "Si", "Si", "Si", "Si", "Si", "Si", "Si", "Si", "Si", "Ir", "Te", "Te", "Te", "Ir", "Ir", "Te", "Te", "Te", "Te", "Te", "Te", "Ir", "Ir", "Ir", "Te", "Te", "Te", "Te", "Te", "Te", "Ir", "Ir", "Ir", "Te", "Te", "Te", "Te", "Te", "Te", "Ir", "Ir", "Ir"], "cartesian_positions_angstrom": [[-4.441, 9.699, -15.158], [-4.446, 3.261, -15.1], [-0.567, 4.48, -14.833], [-1.988, 2.098, -12.871], [-5.645, 7.321, -12.843], [-1.968, 8.634, -12.906], [-4.374, 9.598, -12.382], [-4.364, 3.097, -12.274], [-6.868, 4.172, -12.132], [0.811, 6.661, -12.122], [-2.971, 5.316, -12.152], [-0.43, 4.144, -12.007], [0.004, 2.34, -10.429], [-3.927, 8.924, -10.194], [-4.01, 2.283, -10.206], [-0.007, 5.407, -10.046], [-3.751, 6.486, -9.971], [-1.941, 1.938, -9.042], [-5.802, 5.885, -8.939], [-2.023, 9.53, -8.873], [1.948, 5.606, -8.772], [-1.892, 5.87, -8.712], [-5.808, 3.875, -7.624], [1.937, 7.693, -7.609], [-1.951, 3.819, -7.53], [-5.784, 7.633, -7.352], [-1.851, 7.749, -7.354], [0.093, 7.708, -6.104], [-3.893, 3.845, -6.175], [-3.824, 7.685, -6.072], [-7.699, 3.858, -6.181], [-0.053, 3.832, -6.097], [0.0, 9.616, -4.76], [-3.846, 5.77, -4.76], [-3.846, 9.616, -4.76], [0.0, 1.923, -4.76], [0.0, 5.77, -4.76], [1.923, 5.77, -3.4], [-1.923, 1.923, -3.4], [-1.923, 5.77, -3.4], [-1.923, 9.616, -3.4], [-5.77, 5.77, -3.4], [1.923, 7.693, -2.04], [-1.923, 3.846, -2.04], [-1.923, 7.693, -2.04], [-5.77, 3.846, -2.04], [-5.77, 7.693, -2.04], [-3.846, 7.693, -0.68], [-7.693, 3.846, -0.68], [0.0, 3.846, -0.68], [0.0, 7.693, -0.68], [-3.846, 3.846, -0.68], [-3.846, 9.616, 0.68], [0.0, 1.923, 0.68], [0.0, 5.77, 0.68], [0.0, 9.616, 0.68], [-3.846, 5.77, 0.68], [-1.923, 5.77, 2.04], [-1.923, 9.616, 2.04], [-5.77, 5.77, 2.04], [1.923, 5.77, 2.04], [-1.923, 1.923, 2.04], [-1.923, 7.693, 3.4], [-5.77, 3.846, 3.4], [-5.77, 7.693, 3.4], [1.923, 7.693, 3.4], [-1.923, 3.846, 3.4], [0.0, 3.846, 4.76], [0.0, 7.693, 4.76], [-3.846, 3.846, 4.76], [-3.846, 7.693, 4.76], [-3.846, 11.539, 4.76], [0.046, 5.771, 6.176], [-0.093, 9.601, 6.103], [-3.793, 5.784, 6.096], [-3.843, 9.604, 6.18], [-0.023, 1.931, 6.072], [-1.997, 1.869, 7.353], [-5.755, 5.834, 7.352], [-1.896, 5.796, 7.531], [-1.938, 9.62, 7.606], [1.961, 5.743, 7.626], [-1.954, 3.744, 8.712], [-5.792, 4.011, 8.77], [2.03, 7.782, 8.87], [-5.733, 7.58, 8.938], [-1.902, 7.681, 9.035], [-0.09, 3.133, 9.969], [-3.838, 4.205, 10.049], [0.169, 7.327, 10.194], [0.086, 0.695, 10.191], [-3.844, 7.28, 10.426], [-3.415, 5.48, 12.005], [-0.876, 4.307, 12.15], [-4.656, 2.961, 12.133], [-4.669, 9.299, 12.129], [0.521, 6.524, 12.268], [-7.16, 3.87, 12.379], [-1.874, 0.988, 12.897], [-5.889, 6.149, 12.838], [-1.854, 7.526, 12.86], [-3.27, 5.156, 14.842], [0.608, 6.378, 15.097], [-7.09, 3.788, 15.158], [-1.857, 0.925, 15.544], [-5.692, 6.059, 15.459], [-1.862, 7.335, 15.478], [-0.492, 9.595, 15.867], [-0.448, 3.188, 15.864], [-4.317, 8.332, 15.856], [-1.858, 0.926, 18.188], [-5.68, 6.052, 18.126], [-1.866, 7.317, 18.139], [-0.485, 9.593, 18.512], [-0.457, 3.191, 18.505], [-4.317, 8.315, 18.508], [-2.956, 10.582, 18.895], [-2.932, 4.169, 18.83], [0.924, 5.47, 18.88], [-0.495, 9.599, 21.153], [-0.451, 3.191, 21.15], [-4.318, 8.301, 21.161], [-2.942, 10.571, 21.564], [-2.931, 4.166, 21.476], [0.921, 5.45, 21.541]]}, "structure_relaxed_in_r2scan": {"lattice_angstrom": [[3.846, 7.693, 0.0], [-7.693, 3.846, 0.0], [2.907, 3.033, 36.873]], "species": ["Te", "Te", "Te", "Te", "Te", "Te", "Ir", "Ir", "Te", "Te", "Te", "Ir", "Si", "Si", "Si", "Si", "Si", "Si", "Si", "Si", "Si", "Si", "Si", "Si", "Si", "Si", "Si", "Si", "Si", "Si", "Si", "Si", "Si", "Si", "Si", "Si", "Si", "Si", "Si", "Si", "Si", "Si", "Si", "Si", "Si", "Si", "Si", "Si", "Si", "Si", "Si", "Si", "Si", "Si", "Si", "Si", "Si", "Si", "Si", "Si", "Si", "Si", "Si", "Si", "Si", "Si", "Si", "Si", "Si", "Si", "Si", "Si", "Si", "Si", "Si", "Si", "Si", "Si", "Si", "Si", "Si", "Si", "Si", "Si", "Si", "Si", "Si", "Si", "Si", "Si", "Si", "Si", "Ir", "Te", "Te", "Te", "Ir", "Ir", "Te", "Te", "Te", "Te", "Te", "Te", "Ir", "Ir", "Ir", "Te", "Te", "Te", "Te", "Te", "Te", "Ir", "Ir", "Ir", "Te", "Te", "Te", "Te", "Te", "Te", "Ir", "Ir", "Ir"], "cartesian_positions_angstrom": [[-4.418, 9.651, -15.134], [-4.435, 3.23, -15.071], [-0.55, 4.452, -14.86], [-1.968, 2.067, -12.82], [-5.622, 7.27, -12.81], [-1.928, 8.583, -12.853], [-4.333, 9.556, -12.372], [-4.355, 3.082, -12.256], [-6.859, 4.142, -12.122], [0.891, 6.633, -12.121], [-2.971, 5.318, -12.117], [-0.411, 4.159, -12.033], [-0.009, 2.369, -10.403], [-3.932, 8.914, -10.156], [-4.012, 2.306, -10.162], [-0.015, 5.408, -10.037], [-3.769, 6.492, -9.937], [-1.935, 1.947, -9.017], [-5.817, 5.881, -8.929], [-2.034, 9.536, -8.854], [1.935, 5.618, -8.764], [-1.897, 5.863, -8.708], [-5.82, 3.878, -7.607], [1.931, 7.694, -7.594], [-1.953, 3.824, -7.511], [-5.782, 7.638, -7.355], [-1.849, 7.744, -7.353], [0.087, 7.708, -6.1], [-3.898, 3.845, -6.17], [-3.824, 7.685, -6.075], [-7.705, 3.859, -6.172], [-0.048, 3.831, -6.096], [0.0, 9.616, -4.76], [-3.846, 5.77, -4.76], [-3.846, 9.616, -4.76], [0.0, 1.923, -4.76], [0.0, 5.77, -4.76], [1.923, 5.77, -3.4], [-1.923, 1.923, -3.4], [-1.923, 5.77, -3.4], [-1.923, 9.616, -3.4], [-5.77, 5.77, -3.4], [1.923, 7.693, -2.04], [-1.923, 3.846, -2.04], [-1.923, 7.693, -2.04], [-5.77, 3.846, -2.04], [-5.77, 7.693, -2.04], [-3.846, 7.693, -0.68], [-7.693, 3.846, -0.68], [0.0, 3.846, -0.68], [0.0, 7.693, -0.68], [-3.846, 3.846, -0.68], [-3.846, 9.616, 0.68], [0.0, 1.923, 0.68], [0.0, 5.77, 0.68], [0.0, 9.616, 0.68], [-3.846, 5.77, 0.68], [-1.923, 5.77, 2.04], [-1.923, 9.616, 2.04], [-5.77, 5.77, 2.04], [1.923, 5.77, 2.04], [-1.923, 1.923, 2.04], [-1.923, 7.693, 3.4], [-5.77, 3.846, 3.4], [-5.77, 7.693, 3.4], [1.923, 7.693, 3.4], [-1.923, 3.846, 3.4], [0.0, 3.846, 4.76], [0.0, 7.693, 4.76], [-3.846, 3.846, 4.76], [-3.846, 7.693, 4.76], [-3.846, 11.539, 4.76], [0.052, 5.773, 6.174], [-0.086, 9.602, 6.103], [-3.8, 5.786, 6.099], [-3.833, 9.606, 6.175], [-0.022, 1.933, 6.08], [-1.997, 1.878, 7.361], [-5.757, 5.83, 7.363], [-1.894, 5.795, 7.516], [-1.93, 9.623, 7.6], [1.976, 5.745, 7.612], [-1.952, 3.76, 8.718], [-5.78, 4.006, 8.777], [2.037, 7.779, 8.863], [-5.723, 7.591, 8.936], [-1.91, 7.676, 9.022], [-0.079, 3.138, 9.948], [-3.831, 4.221, 10.054], [0.166, 7.324, 10.173], [0.087, 0.716, 10.17], [-3.838, 7.266, 10.414], [-3.435, 5.484, 12.047], [-0.874, 4.326, 12.129], [-4.737, 3.012, 12.146], [-4.681, 9.349, 12.137], [0.508, 6.563, 12.272], [-7.206, 3.934, 12.39], [-1.918, 1.065, 12.869], [-5.917, 6.223, 12.827], [-1.879, 7.58, 12.836], [-3.292, 5.206, 14.88], [0.59, 6.427, 15.09], [-7.119, 3.854, 15.153], [-1.888, 1.009, 15.517], [-5.742, 6.137, 15.437], [-1.879, 7.419, 15.451], [-0.494, 9.637, 15.838], [-0.488, 3.242, 15.778], [-4.336, 8.369, 15.784], [-1.853, 0.862, 18.168], [-5.705, 6.034, 18.116], [-1.851, 7.329, 18.115], [-0.436, 9.574, 18.481], [-0.498, 3.141, 18.416], [-4.314, 8.277, 18.445], [-2.924, 10.52, 18.774], [-2.927, 4.158, 18.723], [0.919, 5.381, 18.777], [-0.449, 9.451, 21.117], [-0.44, 3.057, 21.056], [-4.293, 8.174, 21.105], [-2.886, 10.402, 21.455], [-2.894, 3.988, 21.374], [0.943, 5.274, 21.442]]}}, {"contact_face": "(01-11)", "contact_strains_percent": [2.9, -2.5], "area_angstrom2": 103.6, "formula": "Ir21Si112Te40", "electron_barrier_eV": 0.72, "hole_barrier_eV": 0.4, "interface_energy_J_per_m2": 0.53, "rough_electron_barriers_at_the_semiconductors_upper_and_lower_faces_from_the_field_in_its_middle_eV": [0.64, 0.8], "k_mesh": [4, 2, 1], "largest_force_eV_per_angstrom": 0.072, "relaxation_settled": true, "thickest_mixed_layer_angstrom": 0.0, "contact_atoms": 61, "contact_atoms_over_3.6_angstrom_from_the_semiconductors": 37, "structure_from_the_learned_potential": {"lattice_angstrom": [[3.846, 7.693, 0.0], [-11.539, 3.846, 0.0], [2.915, -1.84, 36.752]], "species": ["Ir", "Ir", "Ir", "Ir", "Te", "Te", "Te", "Te", "Te", "Te", "Te", "Te", "Te", "Te", "Te", "Ir", "Ir", "Ir", "Te", "Ir", "Ir", "Si", "Si", "Si", "Si", "Si", "Si", "Si", "Si", "Si", "Si", "Si", "Si", "Si", "Si", "Si", "Si", "Si", "Si", "Si", "Si", "Si", "Si", "Si", "Si", "Si", "Si", "Si", "Si", "Si", "Si", "Si", "Si", "Si", "Si", "Si", "Si", "Si", "Si", "Si", "Si", "Si", "Si", "Si", "Si", "Si", "Si", "Si", "Si", "Si", "Si", "Si", "Si", "Si", "Si", "Si", "Si", "Si", "Si", "Si", "Si", "Si", "Si", "Si", "Si", "Si", "Si", "Si", "Si", "Si", "Si", "Si", "Si", "Si", "Si", "Si", "Si", "Si", "Si", "Si", "Si", "Si", "Si", "Si", "Si", "Si", "Si", "Si", "Si", "Si", "Si", "Si", "Si", "Si", "Si", "Si", "Si", "Si", "Si", "Si", "Si", "Si", "Si", "Si", "Si", "Si", "Si", "Si", "Si", "Si", "Si", "Si", "Si", "Ir", "Ir", "Ir", "Te", "Te", "Ir", "Te", "Te", "Te", "Te", "Te", "Te", "Te", "Te", "Te", "Ir", "Ir", "Ir", "Ir", "Te", "Te", "Te", "Te", "Te", "Te", "Te", "Te", "Te", "Ir", "Ir", "Ir", "Ir", "Te", "Te", "Te", "Te", "Te", "Te", "Te", "Te"], "cartesian_positions_angstrom": [[-1.844, 7.644, -15.484], [-1.86, 0.848, -15.529], [-9.499, 5.669, -15.452], [-5.672, 6.65, -15.355], [-4.207, 8.896, -15.255], [-0.325, 3.014, -15.326], [-4.179, 2.101, -15.36], [-8.033, 7.846, -14.962], [-2.59, 4.416, -12.76], [-6.645, 3.568, -12.612], [-5.591, 6.843, -12.695], [-9.557, 5.643, -12.804], [-1.876, 7.889, -12.798], [-1.988, 0.94, -12.858], [-6.707, 10.161, -12.278], [-4.245, 2.41, -12.61], [-4.241, 9.111, -12.469], [-0.358, 2.976, -12.554], [1.058, 5.204, -12.327], [-8.052, 7.771, -12.14], [-4.672, 4.782, -11.075], [-3.881, 8.849, -10.178], [-4.07, 2.588, -10.239], [-0.153, 2.757, -10.205], [-7.874, 6.599, -10.088], [-7.642, 9.065, -10.054], [0.148, 5.114, -9.902], [-3.636, 6.459, -9.938], [-5.904, 5.616, -9.116], [-2.064, 2.125, -8.96], [-9.782, 5.881, -8.932], [-2.008, 9.562, -8.888], [-5.702, 9.436, -8.803], [2.028, 5.77, -8.732], [-1.772, 5.856, -8.724], [-9.641, 3.844, -7.624], [-5.682, 7.521, -7.495], [1.936, 7.828, -7.582], [-5.917, 3.822, -7.554], [-1.988, 3.896, -7.433], [-9.584, 7.681, -7.382], [-1.793, 7.763, -7.405], [0.006, 0.023, -6.185], [-0.028, 3.85, -6.096], [-7.773, 3.855, -6.143], [-7.624, 7.65, -6.101], [0.101, 7.716, -6.093], [-3.953, 3.862, -6.146], [-3.778, 7.668, -6.115], [0.0, 1.923, -4.76], [0.0, 5.77, -4.76], [-7.693, 5.77, -4.76], [-7.693, 9.616, -4.76], [-3.846, 1.923, -4.76], [-3.846, 5.77, -4.76], [-3.846, 9.616, -4.76], [-5.77, 9.616, -3.4], [-9.616, 5.77, -3.4], [-5.77, 1.923, -3.4], [-5.77, 5.77, -3.4], [1.923, 5.77, -3.4], [-1.923, 1.923, -3.4], [-1.923, 5.77, -3.4], [-9.616, 3.846, -2.04], [-9.616, 7.693, -2.04], [-5.77, 3.846, -2.04], [-5.77, 7.693, -2.04], [1.923, 7.693, -2.04], [-1.923, 3.846, -2.04], [-1.923, 7.693, -2.04], [-3.846, 7.693, -0.68], [-7.693, 3.846, -0.68], [0.0, 7.693, -0.68], [-3.846, 3.846, -0.68], [-7.693, 7.693, -0.68], [0.0, 0.0, -0.68], [0.0, 3.846, -0.68], [-3.846, 9.616, 0.68], [-7.693, 5.77, 0.68], [-3.846, 1.923, 0.68], [-3.846, 5.77, 0.68], [-7.693, 9.616, 0.68], [0.0, 1.923, 0.68], [0.0, 5.77, 0.68], [-1.923, 5.77, 2.04], [-5.77, 1.923, 2.04], [1.923, 5.77, 2.04], [-1.923, 1.923, 2.04], [-5.77, 5.77, 2.04], [-5.77, 9.616, 2.04], [-9.616, 5.77, 2.04], [-1.923, 7.693, 3.4], [-5.77, 3.846, 3.4], [1.923, 7.693, 3.4], [-1.923, 3.846, 3.4], [-5.77, 7.693, 3.4], [-9.616, 3.846, 3.4], [-9.616, 7.693, 3.4], [0.0, 3.846, 4.76], [0.0, 7.693, 4.76], [-7.693, 7.693, 4.76], [0.0, 0.0, 4.76], [-3.846, 3.846, 4.76], [-3.846, 7.693, 4.76], [-7.693, 3.846, 4.76], [0.09, 5.758, 6.143], [-3.91, 1.909, 6.085], [-7.665, 9.598, 6.185], [-0.045, 1.939, 6.083], [-3.836, 5.78, 6.13], [-3.867, 9.604, 6.191], [-7.704, 5.789, 6.058], [-5.823, 5.834, 7.436], [-9.631, 5.844, 7.365], [-1.854, 5.749, 7.451], [-2.006, 1.894, 7.396], [-5.756, 1.882, 7.544], [-5.773, 9.608, 7.637], [1.983, 5.737, 7.63], [-9.664, 4.014, 8.768], [-1.798, 7.611, 8.91], [2.054, 7.784, 8.869], [-5.787, 7.63, 9.028], [-5.779, 3.907, 8.771], [-9.604, 7.584, 8.967], [-1.953, 3.782, 8.762], [-7.725, 4.19, 10.047], [-3.732, 6.896, 10.04], [-0.108, 3.183, 10.05], [-7.721, 7.234, 10.461], [-3.836, 4.48, 10.035], [0.081, 0.72, 10.212], [0.205, 7.307, 10.172], [-7.311, 5.376, 12.038], [-3.35, 5.87, 12.154], [0.545, 6.63, 12.284], [-5.56, 7.269, 12.755], [1.783, 2.291, 12.813], [0.516, 0.01, 12.384], [-1.75, 7.901, 12.73], [-5.029, 3.796, 12.269], [-8.559, 2.867, 12.097], [-0.914, 4.459, 12.232], [-1.854, 1.112, 12.829], [3.017, 5.433, 12.184], [-7.174, 4.973, 14.854], [-3.277, 5.79, 14.964], [0.584, 6.669, 15.118], [-5.602, 7.048, 15.368], [-1.753, 7.921, 15.393], [2.02, 2.228, 15.42], [-1.806, 1.179, 15.489], [0.559, -0.017, 15.189], [-7.975, 8.256, 15.703], [-4.081, 9.222, 15.698], [-0.342, 3.412, 15.754], [-4.138, 2.444, 15.722], [-1.824, 7.995, 18.083], [-1.832, 1.255, 18.156], [-5.676, 7.029, 18.045], [2.016, 2.236, 18.094], [-4.164, 9.24, 18.34], [-4.168, 2.49, 18.376], [3.516, 4.434, 18.35], [-0.338, 3.45, 18.388], [1.158, 5.666, 18.596], [-6.513, 10.471, 18.547], [-2.7, 4.706, 18.712], [-6.506, 3.76, 18.628], [-4.261, 9.331, 21.003], [-4.239, 2.641, 21.056], [3.401, 4.501, 21.007], [-0.416, 3.64, 21.048]]}, "structure_relaxed_in_r2scan": {"lattice_angstrom": [[3.846, 7.693, 0.0], [-11.539, 3.846, 0.0], [2.903, -1.886, 36.649]], "species": ["Ir", "Ir", "Ir", "Ir", "Te", "Te", "Te", "Te", "Te", "Te", "Te", "Te", "Te", "Te", "Te", "Ir", "Ir", "Ir", "Te", "Ir", "Ir", "Si", "Si", "Si", "Si", "Si", "Si", "Si", "Si", "Si", "Si", "Si", "Si", "Si", "Si", "Si", "Si", "Si", "Si", "Si", "Si", "Si", "Si", "Si", "Si", "Si", "Si", "Si", "Si", "Si", "Si", "Si", "Si", "Si", "Si", "Si", "Si", "Si", "Si", "Si", "Si", "Si", "Si", "Si", "Si", "Si", "Si", "Si", "Si", "Si", "Si", "Si", "Si", "Si", "Si", "Si", "Si", "Si", "Si", "Si", "Si", "Si", "Si", "Si", "Si", "Si", "Si", "Si", "Si", "Si", "Si", "Si", "Si", "Si", "Si", "Si", "Si", "Si", "Si", "Si", "Si", "Si", "Si", "Si", "Si", "Si", "Si", "Si", "Si", "Si", "Si", "Si", "Si", "Si", "Si", "Si", "Si", "Si", "Si", "Si", "Si", "Si", "Si", "Si", "Si", "Si", "Si", "Si", "Si", "Si", "Si", "Si", "Si", "Ir", "Ir", "Ir", "Te", "Te", "Ir", "Te", "Te", "Te", "Te", "Te", "Te", "Te", "Te", "Te", "Ir", "Ir", "Ir", "Ir", "Te", "Te", "Te", "Te", "Te", "Te", "Te", "Te", "Te", "Ir", "Ir", "Ir", "Ir", "Te", "Te", "Te", "Te", "Te", "Te", "Te", "Te"], "cartesian_positions_angstrom": [[-1.83, 7.671, -15.424], [-1.835, 0.883, -15.472], [-9.474, 5.684, -15.377], [-5.647, 6.663, -15.342], [-4.204, 8.901, -15.22], [-0.314, 3.046, -15.279], [-4.177, 2.143, -15.303], [-8.015, 7.844, -14.967], [-2.605, 4.43, -12.676], [-6.618, 3.516, -12.576], [-5.597, 6.82, -12.705], [-9.56, 5.648, -12.728], [-1.847, 7.874, -12.77], [-1.957, 0.976, -12.816], [-6.652, 10.148, -12.3], [-4.239, 2.398, -12.574], [-4.222, 9.073, -12.458], [-0.348, 3.011, -12.52], [1.068, 5.232, -12.312], [-8.021, 7.811, -12.144], [-4.694, 4.752, -11.039], [-3.898, 8.84, -10.146], [-4.064, 2.565, -10.197], [-0.154, 2.777, -10.156], [-7.884, 6.596, -10.104], [-7.66, 9.127, -10.071], [0.138, 5.126, -9.888], [-3.683, 6.454, -9.881], [-5.936, 5.614, -9.1], [-2.065, 2.103, -8.954], [-9.777, 5.879, -8.932], [-2.014, 9.553, -8.875], [-5.724, 9.45, -8.806], [2.013, 5.795, -8.727], [-1.787, 5.842, -8.719], [-9.641, 3.845, -7.611], [-5.688, 7.539, -7.493], [1.934, 7.831, -7.562], [-5.922, 3.811, -7.542], [-1.988, 3.883, -7.432], [-9.58, 7.692, -7.392], [-1.799, 7.752, -7.401], [0.006, 0.024, -6.178], [-0.024, 3.85, -6.1], [-7.773, 3.854, -6.134], [-7.627, 7.648, -6.103], [0.093, 7.713, -6.089], [-3.949, 3.862, -6.144], [-3.784, 7.668, -6.114], [0.0, 1.923, -4.76], [0.0, 5.77, -4.76], [-7.693, 5.77, -4.76], [-7.693, 9.616, -4.76], [-3.846, 1.923, -4.76], [-3.846, 5.77, -4.76], [-3.846, 9.616, -4.76], [-5.77, 9.616, -3.4], [-9.616, 5.77, -3.4], [-5.77, 1.923, -3.4], [-5.77, 5.77, -3.4], [1.923, 5.77, -3.4], [-1.923, 1.923, -3.4], [-1.923, 5.77, -3.4], [-9.616, 3.846, -2.04], [-9.616, 7.693, -2.04], [-5.77, 3.846, -2.04], [-5.77, 7.693, -2.04], [1.923, 7.693, -2.04], [-1.923, 3.846, -2.04], [-1.923, 7.693, -2.04], [-3.846, 7.693, -0.68], [-7.693, 3.846, -0.68], [0.0, 7.693, -0.68], [-3.846, 3.846, -0.68], [-7.693, 7.693, -0.68], [0.0, 0.0, -0.68], [0.0, 3.846, -0.68], [-3.846, 9.616, 0.68], [-7.693, 5.77, 0.68], [-3.846, 1.923, 0.68], [-3.846, 5.77, 0.68], [-7.693, 9.616, 0.68], [0.0, 1.923, 0.68], [0.0, 5.77, 0.68], [-1.923, 5.77, 2.04], [-5.77, 1.923, 2.04], [1.923, 5.77, 2.04], [-1.923, 1.923, 2.04], [-5.77, 5.77, 2.04], [-5.77, 9.616, 2.04], [-9.616, 5.77, 2.04], [-1.923, 7.693, 3.4], [-5.77, 3.846, 3.4], [1.923, 7.693, 3.4], [-1.923, 3.846, 3.4], [-5.77, 7.693, 3.4], [-9.616, 3.846, 3.4], [-9.616, 7.693, 3.4], [0.0, 3.846, 4.76], [0.0, 7.693, 4.76], [-7.693, 7.693, 4.76], [0.0, 0.0, 4.76], [-3.846, 3.846, 4.76], [-3.846, 7.693, 4.76], [-7.693, 3.846, 4.76], [0.089, 5.76, 6.148], [-3.907, 1.908, 6.085], [-7.654, 9.596, 6.178], [-0.04, 1.939, 6.081], [-3.834, 5.78, 6.133], [-3.861, 9.604, 6.19], [-7.698, 5.791, 6.063], [-5.811, 5.826, 7.443], [-9.633, 5.84, 7.36], [-1.858, 5.748, 7.46], [-2.001, 1.896, 7.388], [-5.75, 1.891, 7.544], [-5.761, 9.6, 7.631], [1.999, 5.729, 7.614], [-9.646, 4.006, 8.754], [-1.797, 7.627, 8.916], [2.069, 7.775, 8.846], [-5.78, 7.617, 9.036], [-5.766, 3.905, 8.787], [-9.587, 7.579, 8.96], [-1.939, 3.777, 8.762], [-7.718, 4.226, 10.028], [-3.717, 6.901, 10.059], [-0.085, 3.158, 10.024], [-7.707, 7.183, 10.443], [-3.815, 4.451, 10.035], [0.095, 0.709, 10.174], [0.225, 7.254, 10.135], [-7.325, 5.339, 12.088], [-3.363, 5.812, 12.152], [0.54, 6.602, 12.268], [-5.581, 7.26, 12.697], [1.77, 2.304, 12.796], [0.483, 0.027, 12.374], [-1.755, 7.878, 12.67], [-5.025, 3.756, 12.256], [-8.61, 2.887, 12.056], [-0.904, 4.41, 12.213], [-1.894, 1.128, 12.766], [3.01, 5.445, 12.182], [-7.194, 4.98, 14.883], [-3.316, 5.821, 14.971], [0.571, 6.659, 15.08], [-5.632, 7.077, 15.317], [-1.791, 7.938, 15.321], [1.968, 2.231, 15.4], [-1.85, 1.184, 15.409], [0.55, -0.001, 15.157], [-8.041, 8.246, 15.643], [-4.11, 9.226, 15.646], [-0.402, 3.378, 15.701], [-4.173, 2.42, 15.678], [-1.824, 8.02, 18.023], [-1.832, 1.252, 18.093], [-5.688, 7.077, 17.992], [2.011, 2.255, 18.079], [-4.174, 9.258, 18.277], [-4.181, 2.499, 18.316], [3.492, 4.438, 18.301], [-0.369, 3.452, 18.334], [1.117, 5.64, 18.537], [-6.545, 10.464, 18.479], [-2.725, 4.694, 18.613], [-6.52, 3.733, 18.602], [-4.26, 9.328, 20.935], [-4.226, 2.606, 20.979], [3.414, 4.531, 20.946], [-0.385, 3.614, 20.991]]}}, {"contact_face": "(10-11)", "contact_strains_percent": [2.9, -2.5], "area_angstrom2": 103.6, "formula": "Ir17Si125Te40", "electron_barrier_eV": 0.56, "hole_barrier_eV": 0.56, "interface_energy_J_per_m2": 0.55, "rough_electron_barriers_at_the_semiconductors_upper_and_lower_faces_from_the_field_in_its_middle_eV": [0.4, 0.72], "k_mesh": [4, 2, 1], "largest_force_eV_per_angstrom": 0.023, "relaxation_settled": true, "thickest_mixed_layer_angstrom": 0.0, "contact_atoms": 57, "contact_atoms_over_3.6_angstrom_from_the_semiconductors": 40, "structure_from_the_learned_potential": {"lattice_angstrom": [[3.846, 7.693, 0.0], [-11.539, 3.846, 0.0], [4.344, 1.711, 39.108]], "species": ["Te", "Te", "Te", "Te", "Ir", "Ir", "Ir", "Ir", "Te", "Te", "Te", "Te", "Te", "Te", "Te", "Te", "Ir", "Si", "Si", "Si", "Si", "Si", "Si", "Si", "Si", "Si", "Si", "Si", "Si", "Si", "Si", "Si", "Si", "Si", "Si", "Si", "Si", "Si", "Si", "Si", "Si", "Si", "Si", "Si", "Si", "Si", "Si", "Si", "Si", "Si", "Si", "Si", "Si", "Si", "Si", "Si", "Si", "Si", "Si", "Si", "Si", "Si", "Si", "Si", "Si", "Si", "Si", "Si", "Si", "Si", "Si", "Si", "Si", "Si", "Si", "Si", "Si", "Si", "Si", "Si", "Si", "Si", "Si", "Si", "Si", "Si", "Si", "Si", "Si", "Si", "Si", "Si", "Si", "Si", "Si", "Si", "Si", "Si", "Si", "Si", "Si", "Si", "Si", "Si", "Si", "Si", "Si", "Si", "Si", "Si", "Si", "Si", "Si", "Si", "Si", "Si", "Si", "Si", "Si", "Si", "Si", "Si", "Si", "Si", "Si", "Si", "Si", "Si", "Si", "Si", "Si", "Si", "Si", "Si", "Si", "Si", "Si", "Si", "Si", "Si", "Si", "Si", "Te", "Te", "Te", "Te", "Te", "Te", "Te", "Te", "Ir", "Ir", "Ir", "Ir", "Te", "Te", "Te", "Te", "Te", "Te", "Te", "Te", "Ir", "Ir", "Ir", "Ir", "Te", "Te", "Te", "Te", "Te", "Te", "Te", "Te", "Ir", "Ir", "Ir", "Ir", "Te", "Te", "Te", "Te"], "cartesian_positions_angstrom": [[-4.001, 8.993, -17.804], [-7.942, 8.028, -17.718], [-4.014, 2.185, -17.786], [-0.167, 3.06, -17.757], [-3.371, 6.756, -16.393], [0.356, 7.631, -16.383], [-7.305, 5.86, -16.261], [0.351, 0.944, -16.233], [0.572, 5.228, -15.457], [-2.455, 4.503, -15.366], [-6.148, 3.758, -15.148], [-5.533, 7.316, -15.049], [-6.746, 10.21, -14.984], [-1.763, 8.162, -14.882], [-1.819, 1.035, -14.653], [-9.42, 5.963, -14.547], [1.909, 4.552, -13.267], [-9.634, 3.876, -12.994], [2.003, 6.898, -12.788], [-1.955, 4.632, -12.803], [-5.828, 4.504, -12.736], [-1.857, 6.997, -12.633], [-5.813, 6.9, -12.567], [0.175, 4.041, -11.803], [-7.9, 7.769, -11.722], [-3.854, 3.945, -11.57], [-7.746, 3.865, -11.557], [-7.67, 11.536, -11.559], [0.103, 7.599, -11.515], [-3.833, 7.58, -11.48], [-0.006, 2.045, -10.376], [-3.814, 1.936, -10.309], [-3.835, 9.596, -10.237], [-7.83, 5.847, -10.24], [-7.591, 9.591, -10.213], [0.038, 5.731, -10.121], [-3.853, 5.738, -10.038], [-1.894, 1.966, -8.931], [-5.733, 1.921, -8.902], [-9.707, 5.804, -8.864], [-5.87, 5.782, -8.84], [2.001, 5.762, -8.838], [-5.724, 9.602, -8.823], [-1.888, 5.748, -8.758], [1.953, 7.722, -7.531], [-5.796, 3.839, -7.506], [-9.629, 3.865, -7.504], [-1.9, 7.714, -7.48], [-9.616, 7.699, -7.469], [-5.771, 7.688, -7.461], [-1.922, 3.816, -7.457], [0.0, 0.004, -6.128], [0.003, 3.843, -6.109], [-7.707, 3.845, -6.13], [-7.695, 7.691, -6.11], [0.03, 7.704, -6.137], [-3.866, 3.842, -6.13], [-3.833, 7.692, -6.121], [0.0, 1.923, -4.76], [0.0, 5.77, -4.76], [-7.693, 5.77, -4.76], [-7.693, 9.616, -4.76], [-3.846, 1.923, -4.76], [-3.846, 5.77, -4.76], [-3.846, 9.616, -4.76], [-5.77, 9.616, -3.4], [-9.616, 5.77, -3.4], [-5.77, 1.923, -3.4], [-5.77, 5.77, -3.4], [1.923, 5.77, -3.4], [-1.923, 1.923, -3.4], [-1.923, 5.77, -3.4], [-9.616, 3.846, -2.04], [-9.616, 7.693, -2.04], [-5.77, 3.846, -2.04], [-5.77, 7.693, -2.04], [1.923, 7.693, -2.04], [-1.923, 3.846, -2.04], [-1.923, 7.693, -2.04], [-3.846, 7.693, -0.68], [-7.693, 3.846, -0.68], [0.0, 7.693, -0.68], [-3.846, 3.846, -0.68], [-7.693, 7.693, -0.68], [0.0, 0.0, -0.68], [0.0, 3.846, -0.68], [-3.846, 9.616, 0.68], [-7.693, 5.77, 0.68], [-3.846, 1.923, 0.68], [-3.846, 5.77, 0.68], [-7.693, 9.616, 0.68], [0.0, 1.923, 0.68], [0.0, 5.77, 0.68], [-1.923, 5.77, 2.04], [-5.77, 1.923, 2.04], [1.923, 5.77, 2.04], [-1.923, 1.923, 2.04], [-5.77, 5.77, 2.04], [-5.77, 9.616, 2.04], [-9.616, 5.77, 2.04], [-1.923, 7.693, 3.4], [-5.77, 3.846, 3.4], [1.923, 7.693, 3.4], [-1.923, 3.846, 3.4], [-5.77, 7.693, 3.4], [-9.616, 3.846, 3.4], [-9.616, 7.693, 3.4], [0.0, 3.846, 4.76], [0.0, 7.693, 4.76], [-7.693, 7.693, 4.76], [0.0, 0.0, 4.76], [-3.846, 3.846, 4.76], [-3.846, 7.693, 4.76], [-7.693, 3.846, 4.76], [0.071, 5.749, 6.124], [-3.9, 1.941, 6.12], [-7.704, 9.603, 6.167], [-0.07, 1.937, 6.118], [-3.757, 5.758, 6.122], [-3.872, 9.621, 6.149], [-7.711, 5.772, 6.052], [-5.763, 5.776, 7.334], [-9.639, 5.786, 7.392], [-5.799, 1.963, 7.528], [-5.782, 9.605, 7.545], [-2.021, 1.947, 7.512], [-1.788, 5.729, 7.53], [1.928, 5.688, 7.588], [-9.674, 3.914, 8.795], [-5.775, 7.6, 8.802], [1.83, 7.686, 8.843], [-5.813, 3.96, 8.817], [-1.891, 7.706, 8.851], [-9.614, 7.554, 8.967], [-1.854, 3.816, 9.011], [-3.873, 4.666, 9.955], [-7.77, 4.587, 9.991], [-3.827, 7.062, 9.98], [-0.09, 0.575, 10.01], [-7.613, 6.955, 10.121], [0.071, 2.949, 10.282], [-0.039, 7.77, 10.311], [-0.27, 5.868, 12.019], [-7.902, 10.698, 12.131], [-2.883, 1.592, 12.154], [-7.973, 3.645, 12.337], [-3.708, 7.95, 12.35], [-4.149, 4.387, 12.49], [-6.988, 7.32, 12.643], [1.108, 2.859, 12.733], [-2.462, 6.021, 13.625], [1.419, 7.164, 13.642], [-10.123, 4.296, 13.743], [-6.334, 5.066, 13.778], [2.0, 5.015, 15.13], [-5.72, 9.754, 15.187], [-1.791, 3.889, 15.146], [-5.73, 2.88, 15.269], [-8.357, 5.296, 15.505], [-0.687, 0.547, 15.388], [-4.486, 6.191, 15.416], [-0.698, 7.223, 15.273], [-7.778, 9.879, 16.826], [-0.078, 5.05, 16.768], [-7.797, 3.09, 16.901], [-3.903, 4.018, 16.821], [0.612, 2.744, 17.956], [-3.272, 1.726, 18.027], [-7.081, 7.559, 18.015], [-3.239, 8.461, 18.066], [-6.028, 10.933, 18.541], [1.684, 6.106, 18.476], [-5.984, 4.213, 18.502], [-2.144, 5.199, 18.443], [-9.175, 7.642, 19.669], [-1.465, 2.888, 19.616], [-5.309, 8.627, 19.72], [-1.485, 9.619, 19.723], [-0.894, 0.656, 20.925], [-0.913, 7.401, 21.082], [-8.556, 5.438, 21.11], [-4.725, 6.415, 21.192]]}, "structure_relaxed_in_r2scan": {"lattice_angstrom": [[3.846, 7.693, 0.0], [-11.539, 3.846, 0.0], [4.317, 1.739, 39.172]], "species": ["Te", "Te", "Te", "Te", "Ir", "Ir", "Ir", "Ir", "Te", "Te", "Te", "Te", "Te", "Te", "Te", "Te", "Ir", "Si", "Si", "Si", "Si", "Si", "Si", "Si", "Si", "Si", "Si", "Si", "Si", "Si", "Si", "Si", "Si", "Si", "Si", "Si", "Si", "Si", "Si", "Si", "Si", "Si", "Si", "Si", "Si", "Si", "Si", "Si", "Si", "Si", "Si", "Si", "Si", "Si", "Si", "Si", "Si", "Si", "Si", "Si", "Si", "Si", "Si", "Si", "Si", "Si", "Si", "Si", "Si", "Si", "Si", "Si", "Si", "Si", "Si", "Si", "Si", "Si", "Si", "Si", "Si", "Si", "Si", "Si", "Si", "Si", "Si", "Si", "Si", "Si", "Si", "Si", "Si", "Si", "Si", "Si", "Si", "Si", "Si", "Si", "Si", "Si", "Si", "Si", "Si", "Si", "Si", "Si", "Si", "Si", "Si", "Si", "Si", "Si", "Si", "Si", "Si", "Si", "Si", "Si", "Si", "Si", "Si", "Si", "Si", "Si", "Si", "Si", "Si", "Si", "Si", "Si", "Si", "Si", "Si", "Si", "Si", "Si", "Si", "Si", "Si", "Si", "Te", "Te", "Te", "Te", "Te", "Te", "Te", "Te", "Ir", "Ir", "Ir", "Ir", "Te", "Te", "Te", "Te", "Te", "Te", "Te", "Te", "Ir", "Ir", "Ir", "Ir", "Te", "Te", "Te", "Te", "Te", "Te", "Te", "Te", "Ir", "Ir", "Ir", "Ir", "Te", "Te", "Te", "Te"], "cartesian_positions_angstrom": [[-4.035, 8.987, -17.846], [-7.954, 7.991, -17.745], [-4.038, 2.165, -17.78], [-0.175, 3.013, -17.706], [-3.419, 6.798, -16.404], [0.333, 7.611, -16.403], [-7.299, 5.829, -16.281], [0.354, 0.863, -16.235], [0.534, 5.213, -15.438], [-2.566, 4.52, -15.314], [-6.117, 3.782, -15.084], [-5.579, 7.299, -15.02], [-6.865, 10.138, -14.891], [-1.779, 8.155, -14.889], [-1.839, 1.012, -14.673], [-9.424, 5.917, -14.55], [1.934, 4.545, -13.266], [-9.649, 3.868, -12.944], [1.974, 6.884, -12.769], [-1.967, 4.635, -12.775], [-5.834, 4.498, -12.653], [-1.88, 7.004, -12.618], [-5.84, 6.896, -12.523], [0.178, 4.034, -11.805], [-7.919, 7.762, -11.689], [-3.846, 3.936, -11.528], [-7.763, 3.835, -11.515], [-7.704, 11.526, -11.534], [0.087, 7.6, -11.508], [-3.847, 7.584, -11.465], [-0.009, 2.046, -10.374], [-3.82, 1.923, -10.286], [-3.841, 9.576, -10.202], [-7.847, 5.839, -10.226], [-7.594, 9.58, -10.197], [0.038, 5.722, -10.126], [-3.854, 5.741, -10.022], [-1.897, 1.973, -8.924], [-5.736, 1.915, -8.885], [-9.718, 5.795, -8.852], [-5.873, 5.779, -8.838], [1.992, 5.758, -8.834], [-5.735, 9.594, -8.802], [-1.885, 5.744, -8.757], [1.951, 7.722, -7.535], [-5.798, 3.837, -7.501], [-9.636, 3.859, -7.491], [-1.896, 7.708, -7.475], [-9.616, 7.695, -7.466], [-5.775, 7.679, -7.45], [-1.919, 3.818, -7.452], [-0.008, 0.002, -6.125], [0.004, 3.845, -6.105], [-7.71, 3.847, -6.127], [-7.699, 7.69, -6.105], [0.033, 7.704, -6.134], [-3.865, 3.844, -6.127], [-3.832, 7.689, -6.119], [0.0, 1.923, -4.76], [0.0, 5.77, -4.76], [-7.693, 5.77, -4.76], [-7.693, 9.616, -4.76], [-3.846, 1.923, -4.76], [-3.846, 5.77, -4.76], [-3.846, 9.616, -4.76], [-5.77, 9.616, -3.4], [-9.616, 5.77, -3.4], [-5.77, 1.923, -3.4], [-5.77, 5.77, -3.4], [1.923, 5.77, -3.4], [-1.923, 1.923, -3.4], [-1.923, 5.77, -3.4], [-9.616, 3.846, -2.04], [-9.616, 7.693, -2.04], [-5.77, 3.846, -2.04], [-5.77, 7.693, -2.04], [1.923, 7.693, -2.04], [-1.923, 3.846, -2.04], [-1.923, 7.693, -2.04], [-3.846, 7.693, -0.68], [-7.693, 3.846, -0.68], [0.0, 7.693, -0.68], [-3.846, 3.846, -0.68], [-7.693, 7.693, -0.68], [0.0, 0.0, -0.68], [0.0, 3.846, -0.68], [-3.846, 9.616, 0.68], [-7.693, 5.77, 0.68], [-3.846, 1.923, 0.68], [-3.846, 5.77, 0.68], [-7.693, 9.616, 0.68], [0.0, 1.923, 0.68], [0.0, 5.77, 0.68], [-1.923, 5.77, 2.04], [-5.77, 1.923, 2.04], [1.923, 5.77, 2.04], [-1.923, 1.923, 2.04], [-5.77, 5.77, 2.04], [-5.77, 9.616, 2.04], [-9.616, 5.77, 2.04], [-1.923, 7.693, 3.4], [-5.77, 3.846, 3.4], [1.923, 7.693, 3.4], [-1.923, 3.846, 3.4], [-5.77, 7.693, 3.4], [-9.616, 3.846, 3.4], [-9.616, 7.693, 3.4], [0.0, 3.846, 4.76], [0.0, 7.693, 4.76], [-7.693, 7.693, 4.76], [0.0, 0.0, 4.76], [-3.846, 3.846, 4.76], [-3.846, 7.693, 4.76], [-7.693, 3.846, 4.76], [0.073, 5.751, 6.12], [-3.892, 1.942, 6.115], [-7.694, 9.604, 6.16], [-0.069, 1.936, 6.124], [-3.755, 5.757, 6.127], [-3.865, 9.623, 6.144], [-7.712, 5.771, 6.055], [-5.761, 5.776, 7.333], [-9.637, 5.786, 7.392], [-5.793, 1.972, 7.513], [-5.776, 9.618, 7.535], [-2.022, 1.945, 7.513], [-1.78, 5.723, 7.526], [1.941, 5.692, 7.572], [-9.665, 3.916, 8.796], [-5.77, 7.616, 8.779], [1.841, 7.674, 8.829], [-5.8, 3.958, 8.815], [-1.877, 7.715, 8.817], [-9.61, 7.564, 8.948], [-1.852, 3.814, 9.004], [-3.862, 4.678, 9.948], [-7.753, 4.584, 9.982], [-3.815, 7.068, 9.931], [-0.085, 0.582, 10.0], [-7.607, 6.956, 10.087], [0.073, 2.956, 10.256], [-0.036, 7.728, 10.281], [-0.285, 5.861, 12.043], [-7.92, 10.702, 12.136], [-2.928, 1.582, 12.137], [-7.96, 3.651, 12.336], [-3.668, 7.953, 12.316], [-4.122, 4.427, 12.48], [-6.964, 7.3, 12.609], [1.103, 2.815, 12.704], [-2.46, 6.053, 13.66], [1.397, 7.163, 13.66], [-10.118, 4.276, 13.759], [-6.316, 5.065, 13.78], [2.016, 5.014, 15.139], [-5.708, 9.764, 15.213], [-1.782, 3.914, 15.171], [-5.707, 2.888, 15.278], [-8.345, 5.277, 15.504], [-0.685, 0.543, 15.399], [-4.488, 6.211, 15.418], [-0.685, 7.221, 15.293], [-7.77, 9.871, 16.826], [-0.052, 5.059, 16.775], [-7.782, 3.079, 16.912], [-3.896, 4.048, 16.829], [0.588, 2.79, 18.032], [-3.309, 1.783, 18.076], [-7.145, 7.596, 18.075], [-3.323, 8.487, 18.145], [-6.015, 10.879, 18.558], [1.701, 6.089, 18.507], [-5.965, 4.194, 18.502], [-2.112, 5.164, 18.438], [-9.21, 7.676, 19.765], [-1.488, 2.892, 19.68], [-5.377, 8.585, 19.817], [-1.536, 9.606, 19.753], [-0.95, 0.67, 21.008], [-0.952, 7.424, 21.14], [-8.61, 5.429, 21.153], [-4.763, 6.394, 21.283]]}}, {"contact_face": "(10-10)", "contact_strains_percent": [4.0, -2.8], "area_angstrom2": 88.8, "formula": "Ir12Si108Te32", "electron_barrier_eV": 0.33, "hole_barrier_eV": 0.79, "interface_energy_J_per_m2": 0.55, "k_mesh": [4, 2, 1], "largest_force_eV_per_angstrom": 0.095, "relaxation_settled": true, "thickest_mixed_layer_angstrom": 0.0, "contact_atoms": 44, "contact_atoms_over_3.6_angstrom_from_the_semiconductors": 28, "structure_from_the_learned_potential": {"lattice_angstrom": [[7.693, 0.0, 0.0], [0.0, 11.539, 0.0], [-0.024, 1.65, 37.518]], "species": ["Ir", "Ir", "Ir", "Ir", "Te", "Te", "Te", "Te", "Te", "Te", "Te", "Te", "Si", "Si", "Si", "Si", "Si", "Si", "Si", "Si", "Si", "Si", "Si", "Si", "Si", "Si", "Si", "Si", "Si", "Si", "Si", "Si", "Si", "Si", "Si", "Si", "Si", "Si", "Si", "Si", "Si", "Si", "Si", "Si", "Si", "Si", "Si", "Si", "Si", "Si", "Si", "Si", "Si", "Si", "Si", "Si", "Si", "Si", "Si", "Si", "Si", "Si", "Si", "Si", "Si", "Si", "Si", "Si", "Si", "Si", "Si", "Si", "Si", "Si", "Si", "Si", "Si", "Si", "Si", "Si", "Si", "Si", "Si", "Si", "Si", "Si", "Si", "Si", "Si", "Si", "Si", "Si", "Si", "Si", "Si", "Si", "Si", "Si", "Si", "Si", "Si", "Si", "Si", "Si", "Si", "Si", "Si", "Si", "Si", "Si", "Si", "Si", "Si", "Si", "Si", "Si", "Si", "Si", "Si", "Si", "Te", "Te", "Te", "Te", "Te", "Te", "Te", "Te", "Ir", "Ir", "Ir", "Ir", "Te", "Te", "Te", "Te", "Te", "Te", "Te", "Te", "Ir", "Ir", "Ir", "Ir", "Te", "Te", "Te", "Te", "Te", "Te", "Te", "Te"], "cartesian_positions_angstrom": [[1.929, 7.973, -15.395], [5.774, 7.931, -15.363], [1.928, 2.108, -15.113], [5.774, 2.089, -15.031], [7.688, 9.462, -14.512], [3.861, 9.462, -14.512], [0.037, 3.682, -14.057], [3.816, 3.681, -14.057], [1.931, 0.283, -13.124], [5.776, 0.272, -13.086], [1.93, 6.766, -13.132], [5.776, 6.71, -13.079], [0.016, 7.641, -11.639], [3.839, 7.641, -11.638], [0.702, 3.819, -11.517], [3.15, 3.818, -11.518], [3.836, 0.172, -11.428], [0.024, 0.174, -11.429], [3.845, 9.623, -10.317], [7.701, 9.624, -10.318], [0.062, 5.735, -10.226], [3.79, 5.735, -10.225], [3.79, 2.051, -10.107], [0.06, 2.053, -10.107], [1.926, 9.602, -8.907], [5.773, 9.609, -8.923], [5.772, 5.713, -8.918], [5.771, 2.0, -8.839], [1.926, 5.782, -8.791], [1.925, 1.915, -8.705], [5.772, 7.67, -7.552], [5.771, 0.009, -7.535], [1.926, 7.715, -7.478], [1.924, 11.489, -7.459], [5.772, 3.876, -7.451], [1.925, 3.867, -7.417], [3.863, -0.011, -6.13], [3.854, 3.854, -6.096], [3.863, 7.697, -6.14], [-0.014, -0.011, -6.13], [-0.004, 3.854, -6.096], [-0.013, 7.697, -6.141], [3.846, 1.923, -4.76], [3.846, 5.77, -4.76], [3.846, 9.616, -4.76], [0.0, 1.923, -4.76], [0.0, 5.77, -4.76], [0.0, 9.616, -4.76], [5.77, 9.616, -3.4], [5.77, 1.923, -3.4], [5.77, 5.77, -3.4], [1.923, 9.616, -3.4], [1.923, 1.923, -3.4], [1.923, 5.77, -3.4], [5.77, 11.539, -2.04], [5.77, 3.846, -2.04], [5.77, 7.693, -2.04], [1.923, 11.539, -2.04], [1.923, 3.846, -2.04], [1.923, 7.693, -2.04], [0.0, 7.693, -0.68], [0.0, 0.0, -0.68], [0.0, 3.846, -0.68], [3.846, 7.693, -0.68], [3.846, 0.0, -0.68], [3.846, 3.846, -0.68], [0.0, 9.616, 0.68], [0.0, 1.923, 0.68], [0.0, 5.77, 0.68], [3.846, 9.616, 0.68], [3.846, 1.923, 0.68], [3.846, 5.77, 0.68], [1.923, 5.77, 2.04], [1.923, 9.616, 2.04], [1.923, 1.923, 2.04], [5.77, 5.77, 2.04], [5.77, 9.616, 2.04], [5.77, 1.923, 2.04], [1.923, 7.693, 3.4], [1.923, 11.539, 3.4], [1.923, 3.846, 3.4], [5.77, 7.693, 3.4], [5.77, 11.539, 3.4], [5.77, 3.846, 3.4], [3.846, 3.846, 4.76], [3.846, 7.693, 4.76], [3.846, 0.0, 4.76], [0.0, 3.846, 4.76], [0.0, 7.693, 4.76], [0.0, 0.0, 4.76], [3.861, 5.781, 6.131], [3.859, 9.611, 6.141], [3.851, 1.916, 6.094], [7.676, 5.781, 6.132], [7.676, 9.611, 6.142], [7.685, 1.916, 6.094], [1.922, 1.902, 7.413], [5.768, 1.894, 7.449], [1.922, 5.821, 7.46], [1.921, 9.59, 7.48], [5.767, 5.76, 7.539], [5.767, 9.635, 7.553], [1.921, 3.853, 8.703], [1.918, 11.527, 8.785], [5.768, 3.766, 8.841], [5.765, 0.056, 8.914], [5.768, 7.698, 8.93], [1.92, 7.705, 8.914], [0.058, 3.716, 10.107], [3.784, 3.714, 10.107], [0.054, 0.044, 10.218], [3.781, 0.042, 10.217], [7.696, 7.686, 10.326], [3.839, 7.686, 10.324], [3.827, 5.593, 11.428], [0.016, 5.593, 11.429], [0.694, 1.95, 11.518], [3.14, 1.948, 11.518], [7.7, 9.682, 11.622], [3.828, 9.681, 11.623], [5.764, 10.576, 13.08], [1.919, 10.523, 13.131], [5.768, 5.488, 13.086], [1.923, 5.479, 13.125], [0.024, 2.081, 14.058], [3.805, 2.083, 14.059], [7.676, 7.815, 14.544], [3.848, 7.815, 14.544], [5.76, 3.672, 15.035], [1.913, 3.654, 15.116], [5.763, 9.354, 15.37], [1.917, 9.316, 15.4], [3.836, 10.859, 16.504], [3.852, 4.987, 16.376], [7.689, 10.859, 16.504], [7.668, 4.988, 16.376], [1.912, 2.381, 17.494], [1.91, 7.997, 17.695], [5.759, 2.358, 17.425], [5.756, 8.028, 17.672], [7.682, 9.474, 18.765], [7.654, 3.704, 18.763], [3.834, 9.474, 18.765], [3.862, 3.703, 18.763], [1.911, 10.954, 19.837], [1.91, 5.023, 20.029], [5.757, 10.921, 19.862], [5.756, 5.048, 20.1], [7.66, 2.414, 21.146], [7.677, 8.082, 21.021], [3.843, 2.415, 21.146], [3.823, 8.081, 21.021]]}, "structure_relaxed_in_r2scan": {"lattice_angstrom": [[7.693, 0.0, 0.0], [0.0, 11.539, 0.0], [0.0, 1.541, 37.472]], "species": ["Ir", "Ir", "Ir", "Ir", "Te", "Te", "Te", "Te", "Te", "Te", "Te", "Te", "Si", "Si", "Si", "Si", "Si", "Si", "Si", "Si", "Si", "Si", "Si", "Si", "Si", "Si", "Si", "Si", "Si", "Si", "Si", "Si", "Si", "Si", "Si", "Si", "Si", "Si", "Si", "Si", "Si", "Si", "Si", "Si", "Si", "Si", "Si", "Si", "Si", "Si", "Si", "Si", "Si", "Si", "Si", "Si", "Si", "Si", "Si", "Si", "Si", "Si", "Si", "Si", "Si", "Si", "Si", "Si", "Si", "Si", "Si", "Si", "Si", "Si", "Si", "Si", "Si", "Si", "Si", "Si", "Si", "Si", "Si", "Si", "Si", "Si", "Si", "Si", "Si", "Si", "Si", "Si", "Si", "Si", "Si", "Si", "Si", "Si", "Si", "Si", "Si", "Si", "Si", "Si", "Si", "Si", "Si", "Si", "Si", "Si", "Si", "Si", "Si", "Si", "Si", "Si", "Si", "Si", "Si", "Si", "Te", "Te", "Te", "Te", "Te", "Te", "Te", "Te", "Ir", "Ir", "Ir", "Ir", "Te", "Te", "Te", "Te", "Te", "Te", "Te", "Te", "Ir", "Ir", "Ir", "Ir", "Te", "Te", "Te", "Te", "Te", "Te", "Te", "Te"], "cartesian_positions_angstrom": [[1.921, 7.918, -15.317], [5.768, 7.874, -15.289], [1.922, 2.102, -15.148], [5.768, 2.082, -15.066], [7.681, 9.286, -14.268], [3.855, 9.286, -14.268], [0.034, 3.623, -14.058], [3.81, 3.623, -14.057], [1.921, 0.248, -13.176], [5.768, 0.242, -13.137], [1.921, 6.584, -13.121], [5.768, 6.525, -13.062], [0.006, 7.676, -11.73], [3.837, 7.676, -11.73], [0.702, 3.809, -11.509], [3.141, 3.81, -11.509], [3.826, 0.128, -11.435], [0.016, 0.128, -11.435], [3.842, 9.586, -10.29], [7.694, 9.585, -10.29], [0.057, 5.768, -10.268], [3.788, 5.768, -10.268], [3.795, 2.025, -10.125], [0.049, 2.024, -10.125], [1.922, 9.598, -8.885], [5.768, 9.605, -8.897], [5.769, 5.708, -8.947], [5.768, 1.991, -8.836], [1.922, 5.776, -8.827], [1.922, 1.904, -8.723], [5.77, 7.649, -7.556], [5.769, 0.007, -7.53], [1.923, 7.693, -7.483], [1.923, 11.492, -7.458], [5.769, 3.882, -7.462], [1.923, 3.87, -7.445], [3.861, -0.008, -6.126], [3.848, 3.853, -6.105], [3.861, 7.695, -6.142], [-0.016, -0.008, -6.126], [-0.003, 3.853, -6.105], [-0.016, 7.695, -6.142], [3.846, 1.923, -4.76], [3.846, 5.77, -4.76], [3.846, 9.616, -4.76], [0.0, 1.923, -4.76], [0.0, 5.77, -4.76], [0.0, 9.616, -4.76], [5.77, 9.616, -3.4], [5.77, 1.923, -3.4], [5.77, 5.77, -3.4], [1.923, 9.616, -3.4], [1.923, 1.923, -3.4], [1.923, 5.77, -3.4], [5.77, 11.539, -2.04], [5.77, 3.846, -2.04], [5.77, 7.693, -2.04], [1.923, 11.539, -2.04], [1.923, 3.846, -2.04], [1.923, 7.693, -2.04], [0.0, 7.693, -0.68], [0.0, 0.0, -0.68], [0.0, 3.846, -0.68], [3.846, 7.693, -0.68], [3.846, 0.0, -0.68], [3.846, 3.846, -0.68], [0.0, 9.616, 0.68], [0.0, 1.923, 0.68], [0.0, 5.77, 0.68], [3.846, 9.616, 0.68], [3.846, 1.923, 0.68], [3.846, 5.77, 0.68], [1.923, 5.77, 2.04], [1.923, 9.616, 2.04], [1.923, 1.923, 2.04], [5.77, 5.77, 2.04], [5.77, 9.616, 2.04], [5.77, 1.923, 2.04], [1.923, 7.693, 3.4], [1.923, 11.539, 3.4], [1.923, 3.846, 3.4], [5.77, 7.693, 3.4], [5.77, 11.539, 3.4], [5.77, 3.846, 3.4], [3.846, 3.846, 4.76], [3.846, 7.693, 4.76], [3.846, 0.0, 4.76], [0.0, 3.846, 4.76], [0.0, 7.693, 4.76], [0.0, 0.0, 4.76], [3.862, 5.779, 6.126], [3.862, 9.615, 6.142], [3.848, 1.918, 6.104], [7.677, 5.779, 6.126], [7.677, 9.615, 6.142], [7.69, 1.918, 6.104], [1.922, 1.902, 7.444], [5.769, 1.89, 7.46], [1.923, 5.821, 7.457], [1.923, 9.62, 7.483], [5.769, 5.764, 7.53], [5.769, 9.665, 7.556], [1.923, 3.869, 8.72], [1.923, 11.537, 8.827], [5.769, 3.78, 8.834], [5.769, 0.067, 8.946], [5.769, 7.707, 8.895], [1.923, 7.714, 8.884], [0.05, 3.747, 10.122], [3.795, 3.747, 10.123], [0.057, 0.004, 10.268], [3.788, 0.003, 10.268], [7.694, 7.727, 10.288], [3.844, 7.727, 10.288], [3.827, 5.644, 11.43], [0.017, 5.645, 11.43], [0.704, 1.964, 11.508], [3.141, 1.964, 11.509], [7.7, 9.636, 11.731], [3.838, 9.636, 11.731], [5.768, 10.788, 13.06], [1.922, 10.729, 13.119], [5.768, 5.533, 13.13], [1.922, 5.527, 13.17], [0.034, 2.152, 14.059], [3.81, 2.151, 14.06], [7.681, 8.025, 14.271], [3.855, 8.025, 14.271], [5.768, 3.696, 15.063], [1.922, 3.677, 15.144], [5.768, 9.439, 15.287], [1.922, 9.395, 15.315], [3.841, 10.842, 16.52], [3.861, 5.01, 16.419], [7.695, 10.842, 16.52], [7.675, 5.009, 16.419], [1.921, 2.364, 17.465], [1.921, 8.018, 17.575], [5.768, 2.36, 17.409], [5.768, 8.046, 17.546], [7.69, 9.429, 18.734], [7.677, 3.659, 18.733], [3.845, 9.428, 18.735], [3.859, 3.659, 18.733], [1.921, 10.837, 19.896], [1.922, 4.954, 20.001], [5.768, 10.808, 19.925], [5.768, 4.958, 20.058], [7.675, 2.311, 21.048], [7.694, 8.015, 20.949], [3.862, 2.311, 21.048], [3.841, 8.015, 20.949]]}}], "notes_on_the_results": {"notes": ["the search could add or remove atoms at the chemical potentials given, as if from a reservoir, and the interface energy includes what that gained; had the two crystals been their only source, with pure elements left over, the same cells would give 0.60 J/m², or less if those elements reacted in turn"]}, "run_times": ["structure search with the learned potential PET-MAD, 6 runs (125 to 182 atoms): 590 to 947 s each on 16 vCPUs (AMD EPYC).", "r²SCAN relaxation in our DFT code, 4 runs (125 to 182 atoms): 374 to 665 s each on 16 vCPUs (AMD EPYC, Intel Xeon).", "r²SCAN single point in our DFT code (125 atoms): 832 s on 16 vCPUs (AMD EPYC).", "r²SCAN single point in our DFT code, 3 runs (152 to 182 atoms): 162 to 267 s each on 16 vCPUs (AMD EPYC)."]}